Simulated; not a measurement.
{"formula": "Sr2Zn4SnGe3", "space_group": "P-4m2", "property": "Mössbauer parameters", "of": {"nucleus": "119Sn"}, "method": {"name": "r²SCAN", "program": "dft", "known_error": "In our tests its isomer shifts missed 27 measured ones by 0.12 mm/s on average, and its splittings were typically a quarter off, and too large for tin(II)."}, "notes": ["The parameters are for atoms at rest. Velocities are for the γ ray of 23.87 keV. The splitting has the sign of eQVzz, for the excited level's tabulated quadrupole moment Q of −132 mb (Stone, IAEA, INDC(NDS)-0833, 2021).", "The isomer shift is against CaSnO₃ or SnO₂, from the density at the nucleus by a straight line that is fitted to the measured shifts of 27 sites. How well it ranks similar crystals hasn't been tested.", "Spin–orbit coupling is left out, which can move the gradients at and beside Sn. In our tests it moved some heavy elements' by next to nothing, and Bi's in Bi₂Se₃ by over half."], "values": {"sites": {"Sn": {"isomer_shift_mm_per_s": 2.12, "quadrupole_splitting_mm_per_s": 1.5, "Vzz_1e21_V_per_m2": -18.0, "asymmetry": 0, "Vzz_axis": "along c"}}}, "structure": {"cell": {"a": 4.43, "c": 10.789}, "sites": [["Sr", "2g", 0, 0.5, 0.2384], ["Zn", "1a", 0, 0, 0], ["Zn", "1b", 0.5, 0.5, 0], ["Zn", "2g", 0, 0.5, 0.6435], ["Sn", "1c", 0.5, 0.5, 0.5], ["Ge", "1d", 0, 0, 0.5], ["Ge", "2g", 0, 0.5, 0.8715]], "relaxed_in": "r²SCAN", "starting_structure": "a calculated one from the Alexandria database"}, "ground_state": {"method": "r²SCAN", "program": "dft", "energy_above_hull_meV_per_atom": 4, "magnetic_order": "none"}, "notes_on_the_results": {"notes": ["By Löwdin's projections, Sn's valence shell holds 1.52 s and 3.12 p electrons, of which the p orbital along the axis of Vzz holds 1.26 electrons, and the two across it 0.93 each on average. These counts move charge from anions to cations, so they compare only between sites with like neighbours, and to about 0.03 electron. In our tests such counts followed large changes of a gradient, but not always those of about 10%. In a few test crystals an s electron was worth about +3.6 mm/s of shift, and a p electron −0.4."]}, "run_times": {"this_property": ["r²SCAN single point with electric field gradients (10 atoms, 1,960 k-points): 27 s on 16 vCPUs (AMD EPYC).", "r²SCAN single point with electric field gradients (10 atoms, 864 k-points): 47 s on 4 vCPUs (AMD EPYC).", "r²SCAN single point (10 atoms, 432 k-points): 31 s on 4 vCPUs (AMD EPYC).", "Together these used 12 vCPU-minutes."]}}